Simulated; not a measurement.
{"conductor": "Ru (hcp)", "grain_boundary": "asymmetric 77° boundary (9 -5 -4 -3)/(-3 8 -5 -7)", "guest": "O", "series": ["One O atom in each repeat of the asymmetric 77° boundary (9 -5 -4 -3)/(-3 8 -5 -7) of Ru (hcp)"], "method_of_the_energies": "Plane-wave PAW DFT in our DFT code, at 0 K, without vibrations or spin–orbit coupling. The periodic cell has 204 atoms, and two boundaries about 15 Å apart, which an inversion makes alike. r²SCAN relaxed its atoms (to 0.015 eV/Å, on a coarser mesh, and without the program's test for saddles) and its third vector. The energies are single points on a mesh of 24 k-points in the whole zone, in a single layer along the normal, with a Gaussian smearing of 0.15 eV extrapolated to none, and with the search for lower electronic states on. Those in PBEsol and RPBE are on r²SCAN's structures, scaled evenly to each method's own bulk volume. The plane waves fade out smoothly around 540 eV in r²SCAN, 510 eV in PBEsol and 510 eV in RPBE. The segregation energy is the cost of moving the guest to the boundary from the perfect crystal, so a negative one favours the boundary. In the perfect crystal the guest has the lowest of 3 forms that r²SCAN relaxed, in holes that a learned potential proposed or in an atom's place. That cell is fixed, and has 144 sites and 66 k-points. Any of the host's atoms that are gained or lost count at the bulk's energy. The clean boundary has the same cutoffs and k-points.", "method_of_the_resistance": "Landauer transmission at zero bias between two semi-infinite perfect crystals, from plane-wave PAW DFT in our DFT code, in r²SCAN, PBEsol and LAK (the meta-GGA of Lebeda, Aschebrock and Kümmel), all on one structure. The junction's potential comes from a slab of 306 atoms, with about 15 Å or more of each crystal, k-points that span 38 Å or more, a Gaussian smearing of 0.1 eV and no search for lower electronic states. Each crystal's potential comes from a bulk run of its own. The plane waves fade out smoothly around 540 eV in r²SCAN, 510 eV in PBEsol and 570 eV in LAK. The conductance per area, G, is averaged over the electrons' energies at 300 K, with the atoms at rest, and is summed over 62 inequivalent k-points in r²SCAN, on a fixed mesh of 12×10. With G₁ and G₂ the perfect crystals' ballistic conductances, the specific resistance is 1/G − (1/G₁ + 1/G₂)/2, a formula that takes the arriving electrons' directions to be randomised. 1 fΩ m² is 10⁻¹⁵ Ω m². The junction is one boundary of the periodic cell, cut midway to the next on each side, and not relaxed again. The program's second, refined self-consistent run was left out.", "structure_found_by": "The clean boundary is the lowest that r²SCAN relaxed after a search on learned potentials. The learned potential PET-MAD relaxed one O atom in each of 128 of the boundary's holes, which gave 116 unlike sites that lie within 4 Å of its plane and beside a disturbed atom. This series takes that potential's three lowest, and others spread evenly over its ranks. This one was number 10 from the lowest, and r²SCAN relaxed it, with no annealing. The guests repeat with the cell.", "tests": "For three lone O and C atoms at such boundaries in Ru and Cu, finer meshes at the boundary changed the segregation energy by at most 0.025 eV (2.5%). A finer sum over k-points, with 15 Å of each crystal in place of 11, changed the added resistance by at most 3% of itself. Thicker grains weren't tested with a guest. Without one, grains about 1.7 times as thick changed the resistance by 7% in MoSi2, by 4% in Cu and by under 2% in seven other conductors. On 15 ordered grain boundaries in 11 conductors, 25 Å of each crystal in the slab changed the resistance by at most 0.5%. As a second code, SIESTA with TBtrans repeated 21 of our smaller general boundaries and faults in PBEsol, on the same structures and by the same formula. Of those, 9 had guests, and all were drawn at random. Our DFT code's whole resistance differed from SIESTA's by a median 0.9%, and by at most 19%.", "lab_check": "We found no usable measurement of what a known amount of an impurity adds to a boundary's resistance. On elemental metals' clean boundaries this method missed its lab check, as in earlier studies, since real polycrystals resisted up to several times as much. These energies haven't been compared with measurements.", "geometry": {"chosen": "At random, from the boundaries with unlike planes on the two sides that fit a small periodic cell, are turned by over 15° and lie over 10° from a symmetric one. It stands for a general boundary, but isn't a draw from a real film's.", "lower grain": {"plane": "(9 -5 -4 -3)", "along_x": "[-1 -4 5 -3]"}, "upper grain": {"plane": "(-3 8 -5 -7)", "along_x": "[-4 -1 5 -3]"}, "disorientation_deg": 77, "that_smallest_equivalent_rotation's_axis_from_the_boundary's_normal_deg": 36, "largest_strain_of_either_grain_in_the_plane_percent": 0.14, "r²SCAN_lattice_constants_A": [2.704, 2.704, 4.262]}, "guests_per_nm2": 1.09, "segregation_energy_eV": {"r²SCAN": -1.96, "PBEsol": -2.04, "RPBE": -1.84}, "resistance": {"r²SCAN": {"specific_resistance_fOhm_m2": 0.731, "conductance_per_fOhm_m2": 0.736, "perfect_crystal's_ballistic_conductance_per_fOhm_m2": {"lower grain": 1.53, "upper grain": 1.66}, "percent_of_channels_reflected": {"lower grain": 52.0, "upper grain": 55.6}, "percent_that_must_reflect_for_want_of_a_channel_at_the_same_wavevector_of_this_cell": {"lower grain": 1.0, "upper grain": 8.0}, "change_in_the_resistance_on_every_other_k_point_percent": -0.7}, "PBEsol": {"specific_resistance_fOhm_m2": 0.732, "conductance_per_fOhm_m2": 0.7337, "perfect_crystal's_ballistic_conductance_per_fOhm_m2": {"lower grain": 1.53, "upper grain": 1.65}, "percent_of_channels_reflected": {"lower grain": 51.9, "upper grain": 55.5}, "percent_that_must_reflect_for_want_of_a_channel_at_the_same_wavevector_of_this_cell": {"lower grain": 1.0, "upper grain": 8.0}, "change_in_the_resistance_on_every_other_k_point_percent": -0.7}, "LAK": {"specific_resistance_fOhm_m2": 0.74, "conductance_per_fOhm_m2": 0.7315, "perfect_crystal's_ballistic_conductance_per_fOhm_m2": {"lower grain": 1.53, "upper grain": 1.66}, "percent_of_channels_reflected": {"lower grain": 52.3, "upper grain": 55.9}, "percent_that_must_reflect_for_want_of_a_channel_at_the_same_wavevector_of_this_cell": {"lower grain": 1.0, "upper grain": 9.0}, "change_in_the_resistance_on_every_other_k_point_percent": -0.6}}, "its_range_across_methods_as_percent_of_their_mean": 1.3, "resistivity_that_one_such_boundary_across_a_line_every_10_nm_would_add_uOhm_cm": {"r²SCAN": 7.31, "PBEsol": 7.32, "LAK": 7.4}, "the_clean_boundary": {"r²SCAN_energy_J_m2": 1.85, "specific_resistance_fOhm_m2": {"r²SCAN": 0.704, "PBEsol": 0.706, "LAK": 0.713}}, "added_resistance": {"fOhm_m2": {"r²SCAN": 0.027, "PBEsol": 0.026, "LAK": 0.027}, "as_percent_of_the_clean": {"r²SCAN": 3.8, "PBEsol": 3.6, "LAK": 3.8}, "agreement": "Every method has the resistance rise.", "fOhm_m2_on_every_other_k_point": {"r²SCAN": 0.029, "PBEsol": 0.027, "LAK": 0.03}}, "the_boundary": {"about": "In r²SCAN, against the perfect crystal with as many atoms. An atom is disturbed if its dozen or so nearest neighbours lie, as a root mean square, over 0.26 Å from their places on either side. Those counts, the distances and the holes are of the host's atoms alone. A guest's neighbours reach to 1.25 times its shortest bond to another element, allowing for the atoms' sizes.", "guests": [{"height_over_the_boundary's_plane_A": 1.0, "neighbours_A": [["Ru", 2.0], ["Ru", 2.01], ["Ru", 2.01], ["Ru", 2.03], ["Ru", 2.35]], "Voronoi_volume_A3": 10.8, "Bader_charge_e": -1.0}], "the_guest_in_the_bulk": {"sort": "an added atom", "neighbours_A": [["Ru", 1.88], ["Ru", 1.91], ["Ru", 1.91], ["Ru", 1.91]], "Voronoi_volume_A3": 9.9, "Bader_charge_e": -0.98}, "farthest_that_a_host_atom_moved_A": 0.31, "with_the_guests": {"repeat's_area_A2": 92.0, "excess_volume_A3_per_A2": 0.33, "disturbed_atoms_per_nm2": 33.7, "thickness_of_their_layer_A": 5.5, "change_in_pairs_within_3.24_A_per_nm2": {"Ru–Ru": -19.6}, "shortest_distances_A": {"Ru–Ru": {"here": 2.32, "in_the_bulk": 2.64}}, "roomiest_hole's_distance_to_its_atoms_A": {"here": 2.16, "in_the_bulk": 1.89}}, "clean": {"repeat's_area_A2": 92.0, "excess_volume_A3_per_A2": 0.25, "disturbed_atoms_per_nm2": 32.6, "thickness_of_their_layer_A": 5.1, "change_in_pairs_within_3.24_A_per_nm2": {"Ru–Ru": -18.5}, "shortest_distances_A": {"Ru–Ru": {"here": 2.28, "in_the_bulk": 2.64}}, "roomiest_hole's_distance_to_its_atoms_A": {"here": 2.13, "in_the_bulk": 1.89}}}, "structure": {"repeat_in_the_plane_A": [[8.3278, 0.0, 0.0], [-1.3171, 11.0508, 0.0]], "lower_crystal": {"fills_the_heights_below_A": 0.0, "vectors_A": [[8.3278, 0.0, 0.0], [-1.3171, 11.0508, 0.0], [3.945, -2.4985, 0.2934]], "atoms_A": [["Ru", 4.272, 11.716, -1.051], ["Ru", 3.614, 9.329, -0.122]]}, "atoms_between_A": [["Ru", 3.395, 1.718, 0.132], ["Ru", -0.766, 6.835, 0.153], ["Ru", 6.025, 10.281, 0.406], ["Ru", 3.181, 4.329, 0.467], ["Ru", 1.645, 7.782, 0.697], ["Ru", 7.124, 1.831, 0.759], ["Ru", 5.585, 5.269, 0.99], ["Ru", 1.421, 10.391, 1.05], ["Ru", 1.203, 2.77, 1.3], ["Ru", 5.363, 7.888, 1.324], ["Ru", 5.153, 0.279, 1.583], ["Ru", 0.987, 5.38, 1.635], ["Ru", -0.553, 8.84, 1.886], ["Ru", 4.938, 2.881, 1.935], ["Ru", 3.391, 6.323, 2.189], ["Ru", 0.549, 0.404, 2.253], ["Ru", 7.345, 3.818, 2.502], ["Ru", 3.163, 8.94, 2.518], ["Ru", 7.113, 6.447, 2.751], ["Ru", 2.963, 1.341, 2.802], ["Ru", 5.587, 9.894, 3.046], ["Ru", 2.734, 3.94, 3.091], ["Ru", 1.186, 7.395, 3.351], ["Ru", 6.695, 1.455, 3.429], ["Ru", 5.131, 4.864, 3.637], ["Ru", 0.985, 10.02, 3.687], ["Ru", 4.938, 7.489, 3.961], ["Ru", 0.778, 2.375, 3.984], ["Ru", 3.382, 10.959, 4.198], ["Ru", 0.566, 4.974, 4.289], ["Ru", -0.991, 8.477, 4.494], ["Ru", 4.57, 2.506, 4.631], ["Ru", 2.921, 5.972, 4.801], ["Ru", 0.161, 0.006, 4.919], ["Ru", 2.706, 8.565, 5.128], ["Ru", 6.944, 3.463, 5.183], ["Ru", 6.7, 6.031, 5.253], ["Ru", 2.547, 0.946, 5.45], ["Ru", 5.055, 9.517, 5.561], ["Ru", 2.373, 3.522, 5.67], ["Ru", 0.737, 7.004, 5.936], ["Ru", 6.327, 1.052, 5.978], ["Ru", 0.53, 9.618, 6.301], ["Ru", 4.782, 4.591, 6.321], ["Ru", 4.318, 7.135, 6.595], ["Ru", 0.503, 2.017, 6.705], ["Ru", 2.985, 10.534, 6.836], ["Ru", 0.213, 4.642, 7.02], ["Ru", 4.284, 2.257, 7.317], ["Ru", 6.125, 8.948, 7.545], ["Ru", 6.671, 6.39, 7.561], ["Ru", 2.128, 6.56, 7.967], ["Ru", 2.62, 4.013, 8.025], ["O", 5.317, 0.724, 8.078], ["Ru", -0.579, 10.803, 8.254], ["Ru", 0.094, 8.173, 8.308], ["Ru", 6.395, 4.005, 8.487], ["Ru", 7.141, 1.432, 8.534], ["Ru", 3.853, 8.374, 8.799], ["Ru", 4.442, 5.761, 8.813], ["Ru", 1.827, 10.051, 9.085], ["Ru", 2.444, 1.592, 9.094], ["Ru", 0.463, 3.298, 9.331], ["Ru", -0.12, 5.829, 9.465], ["Ru", 5.634, 10.161, 9.76], ["Ru", 6.232, 7.634, 9.772], ["Ru", 4.236, 3.415, 9.992], ["Ru", 4.877, 0.814, 10.034], ["Ru", 2.288, 5.205, 10.314], ["Ru", 1.634, 7.743, 10.323], ["Ru", -0.342, 9.476, 10.601], ["Ru", 0.307, 1.002, 10.614], ["Ru", 6.646, 2.727, 10.842], ["Ru", 6.002, 5.251, 10.882], ["Ru", 4.028, 7.031, 11.147], ["Ru", 3.369, 9.579, 11.207], ["Ru", 2.716, 0.281, 11.402], ["Ru", 2.055, 2.82, 11.445], ["Ru", 0.083, 4.567, 11.736], ["Ru", -0.56, 7.142, 11.81], ["Ru", 5.781, 8.901, 12.061], ["Ru", 6.431, 0.408, 12.102], ["Ru", 4.464, 2.146, 12.307], ["Ru", 3.814, 4.696, 12.368], ["Ru", 1.844, 6.441, 12.631], ["Ru", 1.186, 9.01, 12.68], ["Ru", -0.8, 10.748, 12.928], ["Ru", -0.133, 2.243, 12.953], ["Ru", 6.222, 3.992, 13.192], ["Ru", 5.558, 6.554, 13.25], ["Ru", 3.588, 8.299, 13.503], ["Ru", 2.933, 10.858, 13.539], ["Ru", 2.27, 1.559, 13.775], ["Ru", 1.616, 4.109, 13.836], ["Ru", -0.358, 5.855, 14.09], ["Ru", -1.013, 8.414, 14.148], ["Ru", 5.343, 10.161, 14.394], ["Ru", 5.994, 1.671, 14.424], ["Ru", 4.024, 3.418, 14.673], ["Ru", 3.369, 5.974, 14.72], ["Ru", 1.394, 7.719, 14.972], ["Ru", 0.736, 10.28, 15.015]], "upper_crystal": {"fills_the_heights_above_A": 15.136, "vectors_A": [[-8.3278, 0.0, 0.0], [1.3171, -11.0508, 0.0], [-2.6312, 4.303, 0.2932]], "atoms_A": [["Ru", 0.735, 10.276, 15.014], ["Ru", -0.795, 10.748, 12.912]]}}, "run_times": ["relaxations of the guest in the boundary's holes, on the learned potential PET-MAD (204 atoms): 318 s on 32 vCPUs (Intel Xeon).", "r²SCAN relaxation of the boundary with its guest, in our DFT code (204 atoms): 18 s on one H200.", "r²SCAN single points of the grains' perfect crystals, in our DFT code, 2 runs (2 atoms): 6 to 12 s each on one H200.", "r²SCAN relaxation of the clean boundary, in our DFT code (202 atoms): 14 s on one H200.", "relaxations of the guest in the perfect crystal's holes, on the learned potential PET-MAD (145 atoms): 95 s on 16 vCPUs (Intel Xeon).", "r²SCAN relaxation of the guest in the perfect crystal, in our DFT code, 3 runs (144 to 145 atoms): 184 to 344 s each on 16 vCPUs (AMD EPYC).", "r²SCAN single point of the perfect supercell, in our DFT code (144 atoms): 56 s on 16 vCPUs (AMD EPYC).", "r²SCAN single point of the guest in the perfect crystal, in our DFT code (145 atoms): 90 s on one H200.", "r²SCAN single point of the perfect supercell, in our DFT code (144 atoms): 72 s on one H200.", "PBEsol relaxation of the bulk, in our DFT code (2 atoms): 8 s on 16 vCPUs (AMD EPYC).", "PBEsol single point of the guest in the perfect crystal, in our DFT code (145 atoms): 56 s on one H200.", "PBEsol single point of the perfect supercell, in our DFT code (144 atoms): 40 s on one H200.", "RPBE relaxation of the bulk, in our DFT code (2 atoms): 9 s on 16 vCPUs (AMD EPYC).", "RPBE single point of the guest in the perfect crystal, in our DFT code (145 atoms): 57 s on one H200.", "RPBE single point of the perfect supercell, in our DFT code (144 atoms): 44 s on one H200.", "r²SCAN single point of the bicrystal with its guests, in our DFT code (204 atoms): 105 s on one H200.", "PBEsol single point of the bicrystal with its guests, in our DFT code (204 atoms): 46 s on one H200.", "PBEsol single points of the grains' perfect crystals, in our DFT code (2 atoms): 9 s on one H200.", "RPBE single point of the bicrystal with its guests, in our DFT code (204 atoms): 47 s on one H200.", "RPBE single points of the grains' perfect crystals, in our DFT code (2 atoms): 10 s on one H200.", "r²SCAN single point of the bicrystal, in our DFT code (202 atoms): 90 s on one H100.", "PBEsol single point of the bicrystal, in our DFT code (202 atoms): 56 s on one H200.", "RPBE single point of the bicrystal, in our DFT code (202 atoms): 45 s on one H200.", "r²SCAN transmission in our DFT code, 2 runs (305 to 306 atoms): 259 to 270 s each on one H200.", "PBEsol transmission in our DFT code, 2 runs (305 to 306 atoms): 231 to 238 s each on one H200.", "LAK transmission in our DFT code, 2 runs (305 to 306 atoms): 287 to 306 s each on one H200.", "r²SCAN relaxation of the boundary with its guests taken out again, in our DFT code (202 atoms): 20 s on one H200."]}